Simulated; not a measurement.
{"formula": "Ba3IrO5", "space_group": "Immm", "property": "vacancy", "of": {"defect": "Ba vacancy", "charge": 0}, "method": {"name": "r²SCAN supercell, relaxed in a fixed cell", "program": "dft", "known_error": "In 25 pure metals the vacancy's energy was 0.3 eV from the measured one on average and up to 1.1 eV off; no alloy or metallic compound was checked, and of magnetic compounds only two oxides, whose O vacancies were 0.3 and 0.9 eV too high."}, "notes": ["An element's sites are numbered in the order in which the structure lists them.", "The values leave out spin–orbit coupling.", "The remaining notes are on the crystal's structure and ground state.", "Without a U, r²SCAN can turn an insulating oxide or halide with moments into a metal.", "r²SCAN can give a metal moments that are too large, or that the real one lacks, and can choose the wrong order."], "caution": "The crystal's structure or ground state is in some doubt; see the notes after the results.", "values": {"formation_energy_with_its_atom_put_in_its_element_eV": null, "element_as": null, "change_of_net_moment_muB": null}, "structure": {"cell": {"a": 3.881, "b": 6.183, "c": 12.504}, "sites": [["Ba", "2a", 0, 0, 0], ["Ba", "4j", 0.5, 0, 0.2855], ["Ir", "2c", 0.5, 0.5, 0], ["O", "2d", 0.5, 0, 0.5], ["O", "8l", 0, 0.2368, 0.3815]], "relaxed_in": "r²SCAN", "starting_structure": "a calculated one, made by putting other elements into a structure from the Materials Project or the Crystallography Open Database and relaxing it with the learned potential PET-OMat"}, "ground_state": {"method": "r²SCAN", "program": "dft", "energy_above_hull_meV_per_atom": 21, "magnetic_order": "ferromagnetic", "kind_of_order_is_decided_in_this_method": false}, "notes_on_the_results": {"notes": ["Its energy isn't settled. It changes the moments of atoms over 5.0 Å away by up to 0.5 μB, so the supercell has left the crystal's magnetic state. In a supercell of 72 atoms that repeats every 9.9 Å, the calculation gave 4.76 eV for the vacancy on Ba2, against bcc Ba (space group Im-3m). The cell's net moment changed by −0.65 μB. A lone vacancy's energy in this crystal may be very different, so nothing here counts as a value. A learned potential (PET-OMat) finds the crystal itself ready to distort, which may be its own error, so DFT started from the undistorted crystal. Other minima weren't looked for, and one may be lower.", "The remaining notes are on the crystal's structure and ground state.", "The magnetic order is undecided, since the lowest states are too close to rank with confidence.", "Spin–orbit coupling takes the ground state's largest spin moment from 0.35 to 0.22 μB."]}, "run_times": {"this_property": ["The learned potential PET-OMat, relaxations of a supercell with a vacancy (71 atoms, 2 defect positions): 64 s on 16 vCPUs (AMD EPYC).", "r²SCAN relaxation in a fixed cell, 3 runs (16 k-points, spin-polarised): from 98 s (72 atoms, 5 steps) to 3.1 min (71 atoms, 8 steps) on 16 vCPUs (Intel Xeon), summing to 6.7 min.", "r²SCAN single point, 3 runs (9 atoms, spin-polarised): from 23 s (128 k-points) to 55 s (1,024 k-points) on 4 vCPUs (Intel Xeon), summing to 2.2 min.", "r²SCAN single point (71 atoms, 128 k-points, spin-polarised): 15 min on 16 vCPUs (Intel Xeon).", "Together these used 6.1 vCPU-hours.", "Its runs, timed or not, include those on the perfect crystal, but not any shared ones behind its element's energy."]}}